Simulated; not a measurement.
{"formula": "V6IrPd", "space_group": "Pm-3", "property": "Bader charges", "method": {"name": "r²SCAN, with Bader's analysis of the density", "program": "our DFT code", "known_error": "In our tests on over 100 crystals, our DFT code's and VASP's mean charges of an element differed by 0.01 e in the median, and by about 0.3 e at most, in perchlorates, where our DFT code's match a calculation with all the electrons."}, "notes": ["A Bader charge is not an oxidation state: in a salt it's usually smaller, and in an alloy it also counts how the atoms share the space.", "Our own script averages the atoms' charges, and gives any maximum of the density on a bond between two like atoms of a non-metal or metalloid to those atoms.", "Electrons between the atoms, as in an electride, count as an atom's unless the density has a maximum there.", "The values leave out spin–orbit coupling."], "values": {"mean_charges_e": {"V": 0.72, "Ir": -2.45, "Pd": -1.84}, "mean_basin_volumes_Å3": {"V": 10.9, "Ir": 22.8, "Pd": 19.9}}, "structure": {"cell": {"a": 4.766}, "sites": [["V", "6f", 0.2478, 0, 0.5], ["Ir", "1a", 0, 0, 0], ["Pd", "1b", 0.5, 0.5, 0.5]], "relaxed_in": "r²SCAN", "starting_structure": "a calculated one from the Open Quantum Materials Database"}, "ground_state": {"method": "r²SCAN", "program": "our DFT code", "energy_above_hull_meV_per_atom": 14, "magnetic_order": "none"}, "run_times": {"this_property": ["Our DFT code, r²SCAN single point with Bader charges (8 atoms, 864 k-points): 17 s on 4 vCPUs (AMD EPYC)."]}}